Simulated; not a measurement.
{"material": "amorphous Hf₀.₆P₀.₄O₂.₂ on GaN", "family": "amorphous insulators on GaN and silicon carbide", "design": {"channel": "GaN", "host": "Hf", "guest": "P", "share": 0.4, "nitrogen": 0}, "what": "one periodic stack of amorphous Hf₀.₆P₀.₄O₂.₂ and GaN(0001), with two interfaces", "formula": "Ga120Hf21H18N120O86P14", "method": "Quenched from the melt with the learned potential PET-MAD, and partly relaxed in r²SCAN with the channel's inner planes held. The barriers use this stack's line-up, HSE06 edges for the channel, and dielectric-dependent PBE0 edges for the vibrating glass. The channel is two mirrored halves, whose backs are capped with hydrogen and face each other across a gap.", "check_against_measurements": {"summary": "Barriers for holes were compared with 18 photoemission values from three groups, mostly of simple oxides on GaN. A change of insulator within one group's values was 0.63 eV off, against 1.03 eV for predicting no change, but among the metal oxides alone it was hardly better than predicting no change. Barriers for electrons failed the same check (1.6 eV off, no better than no change), and oxynitrides, the interface's own dipole and the other properties are unchecked.", "properties": {"barrier for holes": {"bar": "missed, with an error in a change of 0.63 eV, where 0.5 was allowed and predicting no change gives 1.03", "least_change_taken_as_resolved": "0.65 eV"}}, "failed": {"barrier for electrons": "an error in a change of 1.63 eV, against a bar of 0.50 and 1.60 for predicting no change"}}, "known_limit": "Against 12 measured cases on GaN and SiC, ten of this method's conduction edges were within about 0.8 eV, as often high as low. MgO's was about 3 eV too low, and that of an oxide of Al and Ti 1.5 eV too high. So a change in the barrier for electrons between insulators was no better than predicting none.", "caveats": ["By our own rule, a cell is partly crystallised if its cations' strongest Bragg peak is over half a perfect crystal's. Glassy ones have 0.15 to 0.4 of it, and some lie between.", "The hybrid's gaps of these glasses can miss those of real films by about 2 eV either way. Silica's is 9.9 eV against a measured 8.9 (Afanas'ev and Stesmans, 2000), and MgO's barriers on GaN are 2.3 eV for holes and 0.1 for electrons, against a measured 1.2 and 2.8 (Supardan and colleagues, 2019)."], "against_photoemission": "This very pair wasn't compared. In the check's HfO₂ on GaN, the barrier for holes is 0.31 eV above the median of 2 series of measurements (whose values span 1.3 eV). This design may miss by another amount.", "quench_ps": 13.8, "partly_crystallised": false, "strongest_bragg_peak_of_the_cations": 0.184, "barriers_ev": {"electrons": 3.296, "holes": 1.118}, "r2scan_gap_at_one_k_point_ev": 1.996, "largest_force_left_ev_angstrom": 0.102, "structure_from_learned_potential": {"lattice_angstrom": [[9.567, 5.524, 0.0], [-9.567, 5.524, 0.0], [0.0, 0.0, 46.944]], "sites_fractional": [["Ga", 0.0058, 0.5061, 0.5963], ["Ga", 0.1752, 0.837, 0.5994], ["Ga", 0.0107, 0.0098, 0.5983], ["Ga", 0.1664, 0.3428, 0.5991], ["Ga", 0.3412, 0.6725, 0.5975], ["Ga", 0.3409, 0.173, 0.6004], ["Ga", 0.4966, 0.4941, 0.5964], ["Ga", 0.673, 0.8404, 0.5984], ["Ga", 0.5036, 0.005, 0.599], ["Ga", 0.6665, 0.3341, 0.5941], ["Ga", 0.8362, 0.6696, 0.5909], ["Ga", 0.8292, 0.1686, 0.5994], ["N", 0.1733, 0.6706, 0.5837], ["N", 0.3363, 0.0053, 0.5847], ["N", 0.1743, 0.1786, 0.5854], ["N", 0.3335, 0.5028, 0.5839], ["N", 0.5075, 0.839, 0.5839], ["N", 0.5015, 0.3355, 0.5822], ["N", 0.667, 0.6683, 0.5848], ["N", 0.8407, 0.0054, 0.5855], ["N", 0.667, 0.1662, 0.5829], ["N", 0.8398, 0.5057, 0.5827], ["N", 0.0056, 0.838, 0.5853], ["N", 0.9969, 0.3335, 0.5846], ["Ga", 0.1682, 0.6677, 0.5424], ["Ga", 0.3346, 0.0016, 0.5433], ["Ga", 0.1692, 0.1696, 0.5433], ["Ga", 0.3323, 0.5001, 0.5424], ["Ga", 0.5007, 0.8345, 0.5426], ["Ga", 0.499, 0.3327, 0.5417], ["Ga", 0.6648, 0.6669, 0.5419], ["Ga", 0.8345, 0.0012, 0.5431], ["Ga", 0.6663, 0.165, 0.5421], ["Ga", 0.8343, 0.4994, 0.541], ["Ga", 0.0032, 0.836, 0.5422], ["Ga", 0.9993, 0.3324, 0.5428], ["N", 0.0, 0.5, 0.5287], ["N", 0.1667, 0.8333, 0.5287], ["N", 0.0, 0.0, 0.5287], ["N", 0.1667, 0.3333, 0.5287], ["N", 0.3333, 0.6667, 0.5287], ["N", 0.3333, 0.1667, 0.5287], ["N", 0.5, 0.5, 0.5287], ["N", 0.6667, 0.8333, 0.5287], ["N", 0.5, 0.0, 0.5287], ["N", 0.6667, 0.3333, 0.5287], ["N", 0.8333, 0.6667, 0.5287], ["N", 0.8333, 0.1667, 0.5287], ["Ga", 0.0, 0.5, 0.487], ["Ga", 0.1667, 0.8333, 0.487], ["Ga", 0.0, 0.0, 0.487], ["Ga", 0.1667, 0.3333, 0.487], ["Ga", 0.3333, 0.6667, 0.487], ["Ga", 0.3333, 0.1667, 0.487], ["Ga", 0.5, 0.5, 0.487], ["Ga", 0.6667, 0.8333, 0.487], ["Ga", 0.5, 0.0, 0.487], ["Ga", 0.6667, 0.3333, 0.487], ["Ga", 0.8333, 0.6667, 0.487], ["Ga", 0.8333, 0.1667, 0.487], ["N", 0.1667, 0.6667, 0.4734], ["N", 0.3333, 1.0, 0.4734], ["N", 0.1667, 0.1667, 0.4734], ["N", 0.3333, 0.5, 0.4734], ["N", 0.5, 0.8333, 0.4734], ["N", 0.5, 0.3333, 0.4734], ["N", 0.6667, 0.6667, 0.4734], ["N", 0.8333, 1.0, 0.4734], ["N", 0.6667, 0.1667, 0.4734], ["N", 0.8333, 0.5, 0.4734], ["N", 0.0, 0.8333, 0.4734], ["N", 1.0, 0.3333, 0.4734], ["Ga", 0.1667, 0.6667, 0.4317], ["Ga", 0.3333, 1.0, 0.4317], ["Ga", 0.1667, 0.1667, 0.4317], ["Ga", 0.3333, 0.5, 0.4317], ["Ga", 0.5, 0.8333, 0.4317], ["Ga", 0.5, 0.3333, 0.4317], ["Ga", 0.6667, 0.6667, 0.4317], ["Ga", 0.8333, 1.0, 0.4317], ["Ga", 0.6667, 0.1667, 0.4317], ["Ga", 0.8333, 0.5, 0.4317], ["Ga", 0.0, 0.8333, 0.4317], ["Ga", 1.0, 0.3333, 0.4317], ["N", 0.0, 0.5, 0.4181], ["N", 0.1667, 0.8333, 0.4181], ["N", 0.0, 0.0, 0.4181], ["N", 0.1667, 0.3333, 0.4181], ["N", 0.3333, 0.6667, 0.4181], ["N", 0.3333, 0.1667, 0.4181], ["N", 0.5, 0.5, 0.4181], ["N", 0.6667, 0.8333, 0.4181], ["N", 0.5, 0.0, 0.4181], ["N", 0.6667, 0.3333, 0.4181], ["N", 0.8333, 0.6667, 0.4181], ["N", 0.8333, 0.1667, 0.4181], ["Ga", 0.0, 0.5, 0.3764], ["Ga", 0.1667, 0.8333, 0.3764], ["Ga", 0.0, 0.0, 0.3764], ["Ga", 0.1667, 0.3333, 0.3764], ["Ga", 0.3333, 0.6667, 0.3764], ["Ga", 0.3333, 0.1667, 0.3764], ["Ga", 0.5, 0.5, 0.3764], ["Ga", 0.6667, 0.8333, 0.3764], ["Ga", 0.5, 0.0, 0.3764], ["Ga", 0.6667, 0.3333, 0.3764], ["Ga", 0.8333, 0.6667, 0.3764], ["Ga", 0.8333, 0.1667, 0.3764], ["N", 0.1667, 0.6667, 0.3627], ["N", 0.3333, 1.0, 0.3627], ["N", 0.1667, 0.1667, 0.3627], ["N", 0.3333, 0.5, 0.3627], ["N", 0.5, 0.8333, 0.3627], ["N", 0.5, 0.3333, 0.3627], ["N", 0.6667, 0.6667, 0.3627], ["N", 0.8333, 1.0, 0.3627], ["N", 0.6667, 0.1667, 0.3627], ["N", 0.8333, 0.5, 0.3627], ["N", 0.0, 0.8333, 0.3627], ["N", 1.0, 0.3333, 0.3627], ["H", 0.3333, 1.0, 0.341], ["H", 0.1667, 0.1667, 0.341], ["H", 0.3333, 0.5, 0.341], ["H", 0.5, 0.8333, 0.341], ["H", 0.6667, 0.6667, 0.341], ["H", 0.6667, 0.1667, 0.341], ["H", 0.8333, 0.5, 0.341], ["H", 0.0, 0.8333, 0.341], ["H", 1.0, 0.3333, 0.341], ["Ga", 0.996, 0.5039, 0.9998], ["Ga", 0.1625, 0.8356, 0.9983], ["Ga", 0.9986, 0.0002, 0.001], ["Ga", 0.1645, 0.3325, 0.0002], ["Ga", 0.3333, 0.6693, 1.0], ["Ga", 0.3342, 0.1701, 0.0026], ["Ga", 0.4973, 0.4988, 0.0007], ["Ga", 0.6605, 0.8318, 0.9977], ["Ga", 0.4929, 0.9966, 0.9994], ["Ga", 0.661, 0.3355, 0.0004], ["Ga", 0.8314, 0.67, 0.0009], ["Ga", 0.8308, 0.1661, 0.0067], ["N", 0.1652, 0.6692, 0.013], ["N", 0.3298, 0.0006, 0.0137], ["N", 0.1663, 0.1693, 0.0145], ["N", 0.3313, 0.5013, 0.0135], ["N", 0.4975, 0.8336, 0.0141], ["N", 0.4983, 0.3347, 0.0156], ["N", 0.6622, 0.6679, 0.0131], ["N", 0.8286, 0.9976, 0.0134], ["N", 0.6624, 0.1666, 0.0125], ["N", 0.8289, 0.4986, 0.0137], ["N", 0.9986, 0.8353, 0.0148], ["N", 0.9965, 0.3356, 0.0138], ["Ga", 0.1671, 0.6679, 0.0548], ["Ga", 0.3323, 0.9992, 0.0552], ["Ga", 0.1668, 0.1672, 0.0557], ["Ga", 0.3336, 0.5007, 0.0551], ["Ga", 0.4999, 0.833, 0.0551], ["Ga", 0.4998, 0.3338, 0.0563], ["Ga", 0.6661, 0.667, 0.0549], ["Ga", 0.8325, 0.9974, 0.0557], ["Ga", 0.6641, 0.1665, 0.0556], ["Ga", 0.8329, 0.4999, 0.0552], ["Ga", 0.0006, 0.8334, 0.0555], ["Ga", 0.0013, 0.3354, 0.0559], ["N", 0.0, 0.5, 0.069], ["N", 0.1667, 0.8333, 0.069], ["N", 0.0, 0.0, 0.069], ["N", 0.1667, 0.3333, 0.069], ["N", 0.3333, 0.6667, 0.069], ["N", 0.3333, 0.1667, 0.069], ["N", 0.5, 0.5, 0.069], ["N", 0.6667, 0.8333, 0.069], ["N", 0.5, 0.0, 0.069], ["N", 0.6667, 0.3333, 0.069], ["N", 0.8333, 0.6667, 0.069], ["N", 0.8333, 0.1667, 0.069], ["Ga", 0.0, 0.5, 0.1106], ["Ga", 0.1667, 0.8333, 0.1106], ["Ga", 0.0, 0.0, 0.1106], ["Ga", 0.1667, 0.3333, 0.1106], ["Ga", 0.3333, 0.6667, 0.1106], ["Ga", 0.3333, 0.1667, 0.1106], ["Ga", 0.5, 0.5, 0.1106], ["Ga", 0.6667, 0.8333, 0.1106], ["Ga", 0.5, 0.0, 0.1106], ["Ga", 0.6667, 0.3333, 0.1106], ["Ga", 0.8333, 0.6667, 0.1106], ["Ga", 0.8333, 0.1667, 0.1106], ["N", 0.1667, 0.6667, 0.1243], ["N", 0.3333, 1.0, 0.1243], ["N", 0.1667, 0.1667, 0.1243], ["N", 0.3333, 0.5, 0.1243], ["N", 0.5, 0.8333, 0.1243], ["N", 0.5, 0.3333, 0.1243], ["N", 0.6667, 0.6667, 0.1243], ["N", 0.8333, 1.0, 0.1243], ["N", 0.6667, 0.1667, 0.1243], ["N", 0.8333, 0.5, 0.1243], ["N", 0.0, 0.8333, 0.1243], ["N", 1.0, 0.3333, 0.1243], ["Ga", 0.1667, 0.6667, 0.166], ["Ga", 0.3333, 1.0, 0.166], ["Ga", 0.1667, 0.1667, 0.166], ["Ga", 0.3333, 0.5, 0.166], ["Ga", 0.5, 0.8333, 0.166], ["Ga", 0.5, 0.3333, 0.166], ["Ga", 0.6667, 0.6667, 0.166], ["Ga", 0.8333, 1.0, 0.166], ["Ga", 0.6667, 0.1667, 0.166], ["Ga", 0.8333, 0.5, 0.166], ["Ga", 0.0, 0.8333, 0.166], ["Ga", 1.0, 0.3333, 0.166], ["N", 0.0, 0.5, 0.1796], ["N", 0.1667, 0.8333, 0.1796], ["N", 0.0, 0.0, 0.1796], ["N", 0.1667, 0.3333, 0.1796], ["N", 0.3333, 0.6667, 0.1796], ["N", 0.3333, 0.1667, 0.1796], ["N", 0.5, 0.5, 0.1796], ["N", 0.6667, 0.8333, 0.1796], ["N", 0.5, 0.0, 0.1796], ["N", 0.6667, 0.3333, 0.1796], ["N", 0.8333, 0.6667, 0.1796], ["N", 0.8333, 0.1667, 0.1796], ["Ga", 0.0, 0.5, 0.2213], ["Ga", 0.1667, 0.8333, 0.2213], ["Ga", 0.0, 0.0, 0.2213], ["Ga", 0.1667, 0.3333, 0.2213], ["Ga", 0.3333, 0.6667, 0.2213], ["Ga", 0.3333, 0.1667, 0.2213], ["Ga", 0.5, 0.5, 0.2213], ["Ga", 0.6667, 0.8333, 0.2213], ["Ga", 0.5, 0.0, 0.2213], ["Ga", 0.6667, 0.3333, 0.2213], ["Ga", 0.8333, 0.6667, 0.2213], ["Ga", 0.8333, 0.1667, 0.2213], ["N", 0.1667, 0.6667, 0.2349], ["N", 0.3333, 1.0, 0.2349], ["N", 0.1667, 0.1667, 0.2349], ["N", 0.3333, 0.5, 0.2349], ["N", 0.5, 0.8333, 0.2349], ["N", 0.5, 0.3333, 0.2349], ["N", 0.6667, 0.6667, 0.2349], ["N", 0.8333, 1.0, 0.2349], ["N", 0.6667, 0.1667, 0.2349], ["N", 0.8333, 0.5, 0.2349], ["N", 0.0, 0.8333, 0.2349], ["N", 1.0, 0.3333, 0.2349], ["H", 0.3333, 1.0, 0.2567], ["H", 0.1667, 0.1667, 0.2567], ["H", 0.3333, 0.5, 0.2567], ["H", 0.5, 0.8333, 0.2567], ["H", 0.6667, 0.6667, 0.2567], ["H", 0.6667, 0.1667, 0.2567], ["H", 0.8333, 0.5, 0.2567], ["H", 0.0, 0.8333, 0.2567], ["H", 1.0, 0.3333, 0.2567], ["O", 0.6354, 0.8364, 0.9596], ["O", 0.1252, 0.6486, 0.9119], ["O", 0.3025, 0.3053, 0.761], ["P", 0.7671, 0.5789, 0.6932], ["Hf", 0.9635, 0.6644, 0.9346], ["P", 0.5375, 0.9747, 0.8265], ["O", 0.1536, 0.6357, 0.8015], ["O", 0.2163, 0.5006, 0.8998], ["Hf", 0.0962, 0.2582, 0.759], ["O", 0.0217, 0.5195, 0.6359], ["O", 0.9609, 0.1538, 0.8414], ["O", 0.7378, 0.5025, 0.7221], ["Hf", 0.3574, 0.848, 0.6599], ["Hf", 0.3088, 0.6016, 0.8239], ["O", 0.6267, 0.8522, 0.7707], ["O", 0.9808, 0.8545, 0.7559], ["O", 0.6865, 0.3473, 0.6313], ["P", 0.9247, 0.7991, 0.7853], ["O", 0.9068, 0.4696, 0.7982], ["O", 0.0198, 0.0312, 0.9632], ["O", 0.4306, 0.8208, 0.826], ["O", 0.0021, 0.7374, 0.8662], ["O", 0.4801, 0.4528, 0.962], ["O", 0.8855, 0.1524, 0.7691], ["Hf", 0.166, 0.5041, 0.9416], ["O", 0.6913, 0.8352, 0.6384], ["O", 0.0095, 0.5238, 0.9601], ["Hf", 0.16, 0.028, 0.9406], ["Hf", 0.7375, 0.0028, 0.6688], ["Hf", 0.514, 0.1135, 0.7138], ["O", 0.7983, 0.1556, 0.6382], ["O", 0.3837, 0.2029, 0.6375], ["O", 0.5584, 0.9931, 0.7397], ["O", 0.4938, 0.3353, 0.9169], ["O", 0.6536, 0.601, 0.8726], ["O", 0.468, 0.9706, 0.9615], ["Hf", 0.3284, 0.1896, 0.8783], ["P", 0.0749, 0.4465, 0.6559], ["Hf", 0.9443, 0.9297, 0.7166], ["O", 0.2106, 0.2218, 0.6724], ["O", 0.5662, 0.647, 0.7373], ["O", 0.4248, 0.0778, 0.8977], ["P", 0.5639, 0.094, 0.8887], ["O", 0.8334, 0.5139, 0.6751], ["Hf", 0.8262, 0.946, 0.8373], ["O", 0.1493, 0.4059, 0.8332], ["O", 0.1235, 0.2142, 0.8007], ["O", 0.1806, 0.5638, 0.6782], ["O", 0.6877, 0.1277, 0.6905], ["O", 0.4304, 0.3597, 0.7146], ["O", 0.0981, 0.9711, 0.6869], ["O", 0.0398, 0.8649, 0.9106], ["O", 0.3823, 0.689, 0.6364], ["P", 0.0497, 0.8834, 0.877], ["O", 0.5126, 0.9883, 0.6377], ["O", 0.2142, 0.2344, 0.8507], ["O", 0.1498, 0.3863, 0.6384], ["P", 0.2655, 0.5328, 0.704], ["O", 0.606, 0.0072, 0.907], ["O", 0.1861, 0.6418, 0.8593], ["O", 0.7846, 0.6551, 0.7806], ["O", 0.205, 0.8279, 0.6368], ["O", 0.6632, 0.7135, 0.8245], ["P", 0.042, 0.5314, 0.7791], ["O", 0.8953, 0.9035, 0.8011], ["Hf", 0.7528, 0.3051, 0.6646], ["O", 0.1472, 0.3479, 0.9623], ["P", 0.6021, 0.682, 0.8555], ["Hf", 0.5274, 0.6619, 0.6578], ["O", 0.8473, 0.6761, 0.9634], ["O", 0.3676, 0.9569, 0.6943], ["O", 0.5656, 0.269, 0.6839], ["O", 0.1715, 0.405, 0.7204], ["O", 0.0707, 0.0264, 0.6356], ["O", 0.336, 0.671, 0.7201], ["P", 0.1131, 0.2512, 0.8312], ["P", 0.2298, 0.6427, 0.8907], ["O", 0.8609, 0.7326, 0.6984], ["O", 0.5344, 0.0309, 0.8568], ["O", 0.4299, 0.1787, 0.7446], ["O", 0.6903, 0.0052, 0.8209], ["O", 0.0551, 0.1118, 0.7322], ["Hf", 0.7637, 0.458, 0.761], ["O", 0.3746, 0.5209, 0.6852], ["O", 0.7087, 0.2636, 0.758], ["O", 0.3312, 0.6641, 0.9593], ["O", 0.6155, 0.3223, 0.9618], ["O", 0.4762, 0.4855, 0.6355], ["O", 0.3745, 0.7604, 0.8985], ["O", 0.1978, 0.9812, 0.8674], ["O", 0.8293, 0.4799, 0.8496], ["Hf", 0.69, 0.0791, 0.7734], ["O", 0.0108, 0.7644, 0.8057], ["O", 0.5575, 0.424, 0.7647], ["O", 0.5349, 0.8262, 0.6817], ["O", 0.353, 0.1891, 0.9612], ["O", 0.9456, 0.0611, 0.6757], ["Hf", 0.4291, 0.3341, 0.669], ["O", 0.9927, 0.5818, 0.7538], ["P", 0.4267, 0.3171, 0.7454], ["Hf", 0.6866, 0.4319, 0.8791], ["Hf", 0.5903, 0.6562, 0.7782], ["O", 0.096, 0.4359, 0.7718], ["O", 0.4417, 0.6056, 0.8546], ["Hf", 0.5559, 0.8122, 0.727], ["O", 0.9578, 0.3462, 0.6749], ["O", 0.5247, 0.0594, 0.8027], ["O", 0.2073, 0.1656, 0.9112], ["O", 0.7553, 0.918, 0.7107], ["O", 0.5042, 0.3143, 0.8601], ["O", 0.6304, 0.5583, 0.679], ["O", 0.9482, 0.9294, 0.8676], ["Hf", 0.5001, 0.854, 0.9364], ["Hf", 0.0022, 0.6184, 0.8343], ["O", 0.6681, 0.8338, 0.8669], ["P", 0.4909, 0.3303, 0.9488], ["P", 0.0898, 0.0756, 0.6666], ["O", 0.401, 0.5692, 0.7933], ["O", 0.8137, 0.5308, 0.9121], ["O", 0.6829, 0.2426, 0.8874], ["O", 0.1488, 0.8504, 0.9597]]}, "structure_after_r2scan": {"lattice_angstrom": [[9.567, 5.524, 0.0], [-9.567, 5.524, 0.0], [0.0, 0.0, 46.944]], "sites_fractional": [["Ga", 0.0046, 0.5015, 0.5965], ["Ga", 0.1746, 0.8326, 0.5997], ["Ga", 0.0105, 0.005, 0.5985], ["Ga", 0.1655, 0.338, 0.5986], ["Ga", 0.3403, 0.668, 0.5975], ["Ga", 0.3402, 0.168, 0.6003], ["Ga", 0.495, 0.4892, 0.5961], ["Ga", 0.6719, 0.8354, 0.5984], ["Ga", 0.5027, 0.0005, 0.5991], ["Ga", 0.6662, 0.33, 0.5948], ["Ga", 0.8356, 0.6663, 0.5911], ["Ga", 0.8281, 0.1628, 0.5994], ["N", 0.1722, 0.6661, 0.5837], ["N", 0.3356, 0.0007, 0.5847], ["N", 0.1736, 0.1742, 0.5853], ["N", 0.3326, 0.4986, 0.5836], ["N", 0.507, 0.835, 0.5839], ["N", 0.5018, 0.3313, 0.5822], ["N", 0.6658, 0.6639, 0.5845], ["N", 0.8404, 0.0004, 0.5854], ["N", 0.6664, 0.1623, 0.583], ["N", 0.8391, 0.5023, 0.5829], ["N", 0.0055, 0.8343, 0.5851], ["N", 0.9957, 0.3292, 0.5845], ["Ga", 0.1681, 0.6673, 0.5426], ["Ga", 0.3345, 0.0009, 0.5434], ["Ga", 0.1691, 0.1691, 0.5434], ["Ga", 0.3322, 0.4998, 0.5424], ["Ga", 0.5007, 0.8343, 0.5428], ["Ga", 0.4992, 0.3321, 0.5418], ["Ga", 0.6647, 0.6665, 0.542], ["Ga", 0.8345, 0.0007, 0.5433], ["Ga", 0.6662, 0.1646, 0.5423], ["Ga", 0.8343, 0.499, 0.5413], ["Ga", 0.0033, 0.8355, 0.5424], ["Ga", 0.9991, 0.3319, 0.5429], ["N", 0.0, 0.5, 0.5287], ["N", 0.1667, 0.8333, 0.5287], ["N", 0.0, 0.0, 0.5287], ["N", 0.1667, 0.3333, 0.5287], ["N", 0.3333, 0.6667, 0.5287], ["N", 0.3333, 0.1667, 0.5287], ["N", 0.5, 0.5, 0.5287], ["N", 0.6667, 0.8333, 0.5287], ["N", 0.5, 0.0, 0.5287], ["N", 0.6667, 0.3333, 0.5287], ["N", 0.8333, 0.6667, 0.5287], ["N", 0.8333, 0.1667, 0.5287], ["Ga", 0.0, 0.5, 0.487], ["Ga", 0.1667, 0.8333, 0.487], ["Ga", 0.0, 0.0, 0.487], ["Ga", 0.1667, 0.3333, 0.487], ["Ga", 0.3333, 0.6667, 0.487], ["Ga", 0.3333, 0.1667, 0.487], ["Ga", 0.5, 0.5, 0.487], ["Ga", 0.6667, 0.8333, 0.487], ["Ga", 0.5, 0.0, 0.487], ["Ga", 0.6667, 0.3333, 0.487], ["Ga", 0.8333, 0.6667, 0.487], ["Ga", 0.8333, 0.1667, 0.487], ["N", 0.1667, 0.6667, 0.4734], ["N", 0.3333, 1.0, 0.4734], ["N", 0.1667, 0.1667, 0.4734], ["N", 0.3333, 0.5, 0.4734], ["N", 0.5, 0.8333, 0.4734], ["N", 0.5, 0.3333, 0.4734], ["N", 0.6667, 0.6667, 0.4734], ["N", 0.8333, 1.0, 0.4734], ["N", 0.6667, 0.1667, 0.4734], ["N", 0.8333, 0.5, 0.4734], ["N", 0.0, 0.8333, 0.4734], ["N", 1.0, 0.3333, 0.4734], ["Ga", 0.1667, 0.6667, 0.4317], ["Ga", 0.3333, 1.0, 0.4317], ["Ga", 0.1667, 0.1667, 0.4317], ["Ga", 0.3333, 0.5, 0.4317], ["Ga", 0.5, 0.8333, 0.4317], ["Ga", 0.5, 0.3333, 0.4317], ["Ga", 0.6667, 0.6667, 0.4317], ["Ga", 0.8333, 1.0, 0.4317], ["Ga", 0.6667, 0.1667, 0.4317], ["Ga", 0.8333, 0.5, 0.4317], ["Ga", 0.0, 0.8333, 0.4317], ["Ga", 1.0, 0.3333, 0.4317], ["N", 0.0, 0.5, 0.4181], ["N", 0.1667, 0.8333, 0.4181], ["N", 0.0, 0.0, 0.4181], ["N", 0.1667, 0.3333, 0.4181], ["N", 0.3333, 0.6667, 0.4181], ["N", 0.3333, 0.1667, 0.4181], ["N", 0.5, 0.5, 0.4181], ["N", 0.6667, 0.8333, 0.4181], ["N", 0.5, 0.0, 0.4181], ["N", 0.6667, 0.3333, 0.4181], ["N", 0.8333, 0.6667, 0.4181], ["N", 0.8333, 0.1667, 0.4181], ["Ga", 0.0, 0.5, 0.3764], ["Ga", 0.1667, 0.8333, 0.3764], ["Ga", 0.0, 0.0, 0.3764], ["Ga", 0.1667, 0.3333, 0.3764], ["Ga", 0.3333, 0.6667, 0.3764], ["Ga", 0.3333, 0.1667, 0.3764], ["Ga", 0.5, 0.5, 0.3764], ["Ga", 0.6667, 0.8333, 0.3764], ["Ga", 0.5, 0.0, 0.3764], ["Ga", 0.6667, 0.3333, 0.3764], ["Ga", 0.8333, 0.6667, 0.3764], ["Ga", 0.8333, 0.1667, 0.3764], ["N", 0.1667, 0.6667, 0.3627], ["N", 0.3333, 1.0, 0.3627], ["N", 0.1667, 0.1667, 0.3627], ["N", 0.3333, 0.5, 0.3627], ["N", 0.5, 0.8333, 0.3627], ["N", 0.5, 0.3333, 0.3627], ["N", 0.6667, 0.6667, 0.3627], ["N", 0.8333, 1.0, 0.3627], ["N", 0.6667, 0.1667, 0.3627], ["N", 0.8333, 0.5, 0.3627], ["N", 0.0, 0.8333, 0.3627], ["N", 1.0, 0.3333, 0.3627], ["H", 0.3333, 1.0, 0.341], ["H", 0.1667, 0.1667, 0.341], ["H", 0.3333, 0.5, 0.341], ["H", 0.5, 0.8333, 0.341], ["H", 0.6667, 0.6667, 0.341], ["H", 0.6667, 0.1667, 0.341], ["H", 0.8333, 0.5, 0.341], ["H", 0.0, 0.8333, 0.341], ["H", 1.0, 0.3333, 0.341], ["Ga", 0.9949, 0.5029, 1.0], ["Ga", 0.1621, 0.8342, 0.9978], ["Ga", 0.0006, 1.0, 0.9997], ["Ga", 0.1642, 0.3318, 0.0002], ["Ga", 0.3321, 0.6677, 0.9997], ["Ga", 0.3341, 0.1694, 0.002], ["Ga", 0.4974, 0.4976, 0.0006], ["Ga", 0.6595, 0.8304, 0.997], ["Ga", 0.4921, 0.9952, 0.9989], ["Ga", 0.6618, 0.3345, 0.0009], ["Ga", 0.8309, 0.6697, 0.0004], ["Ga", 0.831, 0.1656, 0.0062], ["N", 0.1648, 0.6683, 0.0129], ["N", 0.3294, 1.0, 0.0134], ["N", 0.1667, 0.1688, 0.0142], ["N", 0.3315, 0.5006, 0.0134], ["N", 0.497, 0.8326, 0.0138], ["N", 0.4979, 0.3334, 0.0157], ["N", 0.6619, 0.6674, 0.013], ["N", 0.8298, 0.9969, 0.0125], ["N", 0.6621, 0.1649, 0.0126], ["N", 0.8289, 0.4988, 0.0138], ["N", 0.9987, 0.8349, 0.0144], ["N", 0.9964, 0.3351, 0.0139], ["Ga", 0.1672, 0.668, 0.0547], ["Ga", 0.3321, 0.9992, 0.0549], ["Ga", 0.1669, 0.167, 0.0554], ["Ga", 0.3337, 0.5007, 0.055], ["Ga", 0.4997, 0.8329, 0.0549], ["Ga", 0.4994, 0.3336, 0.0563], ["Ga", 0.666, 0.667, 0.0547], ["Ga", 0.8327, 0.9971, 0.0553], ["Ga", 0.664, 0.1661, 0.0555], ["Ga", 0.833, 0.5003, 0.0552], ["Ga", 0.0006, 0.8335, 0.0551], ["Ga", 0.0012, 0.3353, 0.0559], ["N", 0.0, 0.5, 0.069], ["N", 0.1667, 0.8333, 0.069], ["N", 0.0, 0.0, 0.069], ["N", 0.1667, 0.3333, 0.069], ["N", 0.3333, 0.6667, 0.069], ["N", 0.3333, 0.1667, 0.069], ["N", 0.5, 0.5, 0.069], ["N", 0.6667, 0.8333, 0.069], ["N", 0.5, 0.0, 0.069], ["N", 0.6667, 0.3333, 0.069], ["N", 0.8333, 0.6667, 0.069], ["N", 0.8333, 0.1667, 0.069], ["Ga", 0.0, 0.5, 0.1106], ["Ga", 0.1667, 0.8333, 0.1106], ["Ga", 0.0, 0.0, 0.1106], ["Ga", 0.1667, 0.3333, 0.1106], ["Ga", 0.3333, 0.6667, 0.1106], ["Ga", 0.3333, 0.1667, 0.1106], ["Ga", 0.5, 0.5, 0.1106], ["Ga", 0.6667, 0.8333, 0.1106], ["Ga", 0.5, 0.0, 0.1106], ["Ga", 0.6667, 0.3333, 0.1106], ["Ga", 0.8333, 0.6667, 0.1106], ["Ga", 0.8333, 0.1667, 0.1106], ["N", 0.1667, 0.6667, 0.1243], ["N", 0.3333, 1.0, 0.1243], ["N", 0.1667, 0.1667, 0.1243], ["N", 0.3333, 0.5, 0.1243], ["N", 0.5, 0.8333, 0.1243], ["N", 0.5, 0.3333, 0.1243], ["N", 0.6667, 0.6667, 0.1243], ["N", 0.8333, 1.0, 0.1243], ["N", 0.6667, 0.1667, 0.1243], ["N", 0.8333, 0.5, 0.1243], ["N", 0.0, 0.8333, 0.1243], ["N", 1.0, 0.3333, 0.1243], ["Ga", 0.1667, 0.6667, 0.166], ["Ga", 0.3333, 1.0, 0.166], ["Ga", 0.1667, 0.1667, 0.166], ["Ga", 0.3333, 0.5, 0.166], ["Ga", 0.5, 0.8333, 0.166], ["Ga", 0.5, 0.3333, 0.166], ["Ga", 0.6667, 0.6667, 0.166], ["Ga", 0.8333, 1.0, 0.166], ["Ga", 0.6667, 0.1667, 0.166], ["Ga", 0.8333, 0.5, 0.166], ["Ga", 0.0, 0.8333, 0.166], ["Ga", 1.0, 0.3333, 0.166], ["N", 0.0, 0.5, 0.1796], ["N", 0.1667, 0.8333, 0.1796], ["N", 0.0, 0.0, 0.1796], ["N", 0.1667, 0.3333, 0.1796], ["N", 0.3333, 0.6667, 0.1796], ["N", 0.3333, 0.1667, 0.1796], ["N", 0.5, 0.5, 0.1796], ["N", 0.6667, 0.8333, 0.1796], ["N", 0.5, 0.0, 0.1796], ["N", 0.6667, 0.3333, 0.1796], ["N", 0.8333, 0.6667, 0.1796], ["N", 0.8333, 0.1667, 0.1796], ["Ga", 0.0, 0.5, 0.2213], ["Ga", 0.1667, 0.8333, 0.2213], ["Ga", 0.0, 0.0, 0.2213], ["Ga", 0.1667, 0.3333, 0.2213], ["Ga", 0.3333, 0.6667, 0.2213], ["Ga", 0.3333, 0.1667, 0.2213], ["Ga", 0.5, 0.5, 0.2213], ["Ga", 0.6667, 0.8333, 0.2213], ["Ga", 0.5, 0.0, 0.2213], ["Ga", 0.6667, 0.3333, 0.2213], ["Ga", 0.8333, 0.6667, 0.2213], ["Ga", 0.8333, 0.1667, 0.2213], ["N", 0.1667, 0.6667, 0.2349], ["N", 0.3333, 1.0, 0.2349], ["N", 0.1667, 0.1667, 0.2349], ["N", 0.3333, 0.5, 0.2349], ["N", 0.5, 0.8333, 0.2349], ["N", 0.5, 0.3333, 0.2349], ["N", 0.6667, 0.6667, 0.2349], ["N", 0.8333, 1.0, 0.2349], ["N", 0.6667, 0.1667, 0.2349], ["N", 0.8333, 0.5, 0.2349], ["N", 0.0, 0.8333, 0.2349], ["N", 1.0, 0.3333, 0.2349], ["H", 0.3333, 1.0, 0.2567], ["H", 0.1667, 0.1667, 0.2567], ["H", 0.3333, 0.5, 0.2567], ["H", 0.5, 0.8333, 0.2567], ["H", 0.6667, 0.6667, 0.2567], ["H", 0.6667, 0.1667, 0.2567], ["H", 0.8333, 0.5, 0.2567], ["H", 0.0, 0.8333, 0.2567], ["H", 1.0, 0.3333, 0.2567], ["O", 0.6298, 0.8306, 0.959], ["O", 0.1147, 0.6375, 0.9117], ["O", 0.2863, 0.2856, 0.7603], ["P", 0.763, 0.5592, 0.6939], ["Hf", 0.9554, 0.6562, 0.9342], ["P", 0.5208, 0.96, 0.8259], ["O", 0.1314, 0.6121, 0.8013], ["O", 0.2056, 0.4885, 0.9], ["Hf", 0.0818, 0.2412, 0.757], ["O", 0.0238, 0.5099, 0.6358], ["O", 0.9385, 0.135, 0.8399], ["O", 0.7254, 0.4924, 0.7237], ["Hf", 0.3578, 0.8382, 0.6601], ["Hf", 0.2903, 0.5866, 0.8236], ["O", 0.6175, 0.8309, 0.7707], ["O", 0.9616, 0.8285, 0.7565], ["O", 0.6956, 0.3419, 0.6316], ["P", 0.9044, 0.7743, 0.786], ["O", 0.8855, 0.4396, 0.7979], ["O", 0.0322, 0.0303, 0.962], ["O", 0.4098, 0.8071, 0.8257], ["O", 0.9822, 0.7148, 0.8662], ["O", 0.4826, 0.4505, 0.9622], ["O", 0.869, 0.1355, 0.7667], ["Hf", 0.1578, 0.4976, 0.9416], ["O", 0.6894, 0.8212, 0.6381], ["O", 0.0028, 0.5185, 0.9603], ["Hf", 0.1681, 0.022, 0.939], ["Hf", 0.7369, 0.9862, 0.6693], ["Hf", 0.5126, 0.1001, 0.7153], ["O", 0.7935, 0.1369, 0.6379], ["O", 0.3887, 0.1942, 0.637], ["O", 0.5481, 0.9672, 0.7391], ["O", 0.5038, 0.336, 0.9176], ["O", 0.632, 0.5869, 0.8745], ["O", 0.4652, 0.9665, 0.9611], ["Hf", 0.3068, 0.1668, 0.8736], ["P", 0.0727, 0.4321, 0.6555], ["Hf", 0.9412, 0.9066, 0.7167], ["O", 0.2096, 0.2051, 0.6722], ["O", 0.5525, 0.6224, 0.738], ["O", 0.4064, 0.0621, 0.8963], ["P", 0.5481, 0.0813, 0.8881], ["O", 0.8302, 0.487, 0.6786], ["Hf", 0.8067, 0.9252, 0.8374], ["O", 0.1264, 0.3887, 0.8321], ["O", 0.1009, 0.1977, 0.7989], ["O", 0.1788, 0.5476, 0.6777], ["O", 0.6851, 0.1081, 0.6908], ["O", 0.4242, 0.3398, 0.7149], ["O", 0.0959, 0.9538, 0.6866], ["O", 0.0372, 0.8556, 0.9096], ["O", 0.3827, 0.678, 0.636], ["P", 0.0335, 0.8631, 0.8759], ["O", 0.5097, 0.9794, 0.6377], ["O", 0.1918, 0.2155, 0.8482], ["O", 0.1479, 0.3722, 0.6379], ["P", 0.262, 0.5158, 0.7033], ["O", 0.5919, 0.9956, 0.9063], ["O", 0.1696, 0.6241, 0.8595], ["O", 0.7645, 0.6309, 0.7815], ["O", 0.206, 0.8176, 0.6367], ["O", 0.6463, 0.6945, 0.8256], ["P", 0.0218, 0.5088, 0.7787], ["O", 0.8772, 0.8813, 0.8015], ["Hf", 0.7474, 0.2839, 0.6651], ["O", 0.1436, 0.3445, 0.9624], ["P", 0.5819, 0.6661, 0.8564], ["Hf", 0.5248, 0.6473, 0.6574], ["O", 0.8414, 0.6743, 0.9628], ["O", 0.3696, 0.9458, 0.6943], ["O", 0.5614, 0.2504, 0.6841], ["O", 0.1652, 0.3866, 0.7191], ["O", 0.0728, 0.0123, 0.6353], ["O", 0.3317, 0.6535, 0.7194], ["P", 0.0896, 0.2343, 0.8294], ["P", 0.2184, 0.6297, 0.8906], ["O", 0.861, 0.7139, 0.6966], ["O", 0.5244, 0.0215, 0.8559], ["O", 0.4051, 0.1492, 0.7444], ["O", 0.6706, 0.9824, 0.8198], ["O", 0.0435, 0.0906, 0.7315], ["Hf", 0.7426, 0.4306, 0.7615], ["O", 0.3727, 0.5047, 0.6848], ["O", 0.6842, 0.236, 0.7538], ["O", 0.3246, 0.6587, 0.9591], ["O", 0.6203, 0.3213, 0.9625], ["O", 0.4725, 0.4732, 0.6349], ["O", 0.3631, 0.748, 0.8981], ["O", 0.1777, 0.958, 0.8637], ["O", 0.8013, 0.4609, 0.8491], ["Hf", 0.6751, 0.0555, 0.773], ["O", 0.9894, 0.7388, 0.8065], ["O", 0.5392, 0.3938, 0.7655], ["O", 0.5322, 0.8105, 0.6814], ["O", 0.3569, 0.1868, 0.9607], ["O", 0.944, 0.0444, 0.6749], ["Hf", 0.4287, 0.3198, 0.6694], ["O", 0.9712, 0.5618, 0.7542], ["P", 0.4097, 0.291, 0.7455], ["Hf", 0.6656, 0.4186, 0.8805], ["Hf", 0.5727, 0.6339, 0.7787], ["O", 0.0789, 0.4183, 0.7698], ["O", 0.422, 0.5898, 0.8545], ["Hf", 0.5519, 0.7919, 0.7265], ["O", 0.9551, 0.3288, 0.6739], ["O", 0.5112, 0.0464, 0.8021], ["O", 0.2105, 0.1566, 0.909], ["O", 0.7511, 0.8918, 0.71], ["O", 0.4867, 0.3023, 0.8595], ["O", 0.6298, 0.5388, 0.6778], ["O", 0.9297, 0.908, 0.8673], ["Hf", 0.4913, 0.845, 0.9363], ["Hf", 0.9789, 0.5917, 0.8348], ["O", 0.6468, 0.8187, 0.8671], ["P", 0.4963, 0.3293, 0.9492], ["P", 0.0883, 0.0592, 0.6667], ["O", 0.3825, 0.553, 0.7935], ["O", 0.809, 0.5231, 0.9115], ["O", 0.6661, 0.2303, 0.8874], ["O", 0.1498, 0.844, 0.959]]}, "definitions": "The barrier for holes is the channel's valence edge less the insulator's, and that for electrons is the insulator's conduction edge less the channel's. By our own rule, the glass's valence edge passes over one filled level for every 20 anions, which in oxides usually puts it 0.2 to 0.7 eV under the highest, and with nitrogen can put it further. Its conduction edge passes over up to as many empty levels that are spread over fewer than ten atoms.", "run_times": ["r²SCAN and HSE06 on the channel's crystal (4 atoms): 11 s on 16 vCPUs (Intel Xeon).", "melt, quench and vibrations of the glass with PET-MAD, 6 runs (96 atoms): 1,953 to 2,842 s each on 4 vCPUs (AMD EPYC).", "r²SCAN relaxation of the glass in the DFT code, 6 runs (96 atoms): 174 to 412 s each on 16 vCPUs (AMD EPYC, Intel Xeon).", "levels of the glass in the DFT code, once with HSE06 and twice with dielectric-dependent PBE0, 6 runs (96 atoms): 383 to 641 s each on 16 vCPUs (AMD EPYC, Intel Xeon).", "melt and quench of the insulator on the channel with PET-MAD, 10 runs (289 atoms): 849 to 1,989 s each on 16 vCPUs (AMD EPYC, Intel Xeon).", "r²SCAN relaxation of the stack in the DFT code, 10 runs (379 atoms): 580 to 1,267 s each on 16 vCPUs (Intel Xeon)."]}